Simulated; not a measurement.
{"formula": "MnSnGeO6", "space_group": "P4_2nm", "property": "magnetic ground state among collinear orders", "method": {"name": "r²SCAN+U (U = 1.7 eV on Mn)", "program": "dft", "known_error": "On oxides and halides with a U in our tests, it told rightly whether a magnet has a net moment or is an antiferromagnet in 158 of 184, missed measured ordered moments by 0.3 μB on average, and gave an order to 10 of 11 that really have none. Its competing phases and elements may have used one too. Put on one zero, their energies agreed within 0.13 meV per atom in nine of ten, but about one magnetic run in fifty ended in another state."}, "notes": ["The moments are spins alone, and a site's is that within a sphere whose radius is about 0.4 of its atom's shortest bond.", "The values with spin–orbit coupling rest on a further run, with no atom moved and the spins started along c. All the others leave it out.", "In our tests on oxides, the gap in r²SCAN with a U missed measured ones by 0.5 eV on average, and was about as often too wide as too narrow."], "caution": "Some of these results are doubtful; see the notes after them.", "values": {"magnetic_order": "ferromagnetic", "kind_of_order_is_decided_in_this_method": true, "net_moment_μB_per_formula_unit": 3.0, "magnetisation_T": 0.38, "site_moments_μB": {"Mn": 2.64}, "with_spin_orbit": {"sizes_of_spin_moments_μB": {"Mn": 2.64}, "net_spin_moment_μB_per_formula_unit": 3.0}, "without_it_on_the_same_k_points": {"sizes_of_spin_moments_μB": {"Mn": 2.64}, "net_spin_moment_μB_per_formula_unit": 3.0}, "list_of_orders": [{"order": "parallel spins", "energy_meV_per_magnetic_atom": 0}, {"order": "spins opposed in half of the Mn–Mn pairs at 4.53 Å and 1/4 at 5.51 Å", "energy_meV_per_magnetic_atom": 1.3}, {"order": "spins opposed in half of the Mn–Mn pairs at 4.53 Å and half at 5.51 Å", "energy_meV_per_magnetic_atom": 2.6}, {"order": "spins opposed in all of the Mn–Mn pairs at 4.53 Å and half at 5.51 Å", "energy_meV_per_magnetic_atom": 3.2}]}, "structure": {"cell": {"a": 4.526, "c": 8.97}, "sites": [["Mn", "2a", 0, 0, 0], ["Sn", "2a", 0, 0, 0.3329], ["Ge", "2a", 0, 0, 0.6657], ["O", "4c", 0.1815, 0.1815, 0.8316], ["O", "4c", 0.2003, 0.2003, 0.5096], ["O", "4c", 0.2014, 0.2014, 0.1571]], "relaxed_in": "r²SCAN+U (U = 1.7 eV on Mn)", "starting_structure": "a calculated one from the Alexandria database"}, "ground_state": {"method": "r²SCAN+U", "program": "dft", "energy_above_hull_meV_per_atom": 42}, "notes_on_the_results": {"notes": ["By their coarse meshes of k-points, the list's energies can be several meV off.", "This is the lowest state found from nine collinear starts. The list's distances and energies, per Mn, are from rougher runs with fewer k-points, on the structure relaxed from parallel spins. With the full k-points, and relaxed only where that promised a gain, the best other state lies 1.4 meV per Mn higher. The best other state turns over less often than the simplest orders do, as with two layers up and two down. Against parallel spins, one of the simplest lies at +4.1 meV per Mn with the full k-points, and any that had only a rougher run may lie lower. The list leaves out further states, from +4.5 up."]}}